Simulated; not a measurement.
{"formula": "Bi2Ta6O19", "space_group": "P6_3/mcm", "property": "relaxed structure and formation energy", "method": {"name": "r²SCAN", "program": "dft", "known_error": "On oxides and halides in our tests, it missed measured formation enthalpies by 0.07 eV per atom and volumes by 1% on average. Its competing phases and elements may have used any of our builds. Put on one zero, their energies agreed within 0.13 meV per atom in nine of ten, but about one magnetic run in fifty ended in another state."}, "notes": ["A learned potential took the relaxation's first steps, and DFT finished it. No distortion of lower symmetry was looked for, except any that an order of spins or orbitals brings, so the crystal may be unstable against one.", "The values with spin–orbit coupling rest on a further run, with no atom moved. All the others leave it out. In our tests on four compounds of Pb, formation energies lay 0.12 eV per atom below measured enthalpies on average without the coupling, and 0.03 below with it.", "The hull is built from a list of measured and predicted phases of these elements, in the same method. Most of those were relaxed by a learned potential and then loosely by DFT, which in a few left the potential's cell as it was.", "In our tests the cohesive energies of 22 transition metals missed by 0.4 eV per atom on average, and a compound carries its elements' errors in proportion.", "Without spin–orbit coupling, which lowers free atoms of Tl, Pb, Bi and Po, the cohesive energy is too high.", "A label such as O1 counts that element's sites, in the structure's order.", "The formation energy is relative to rhombohedral Bi, bcc Ta and O₂ molecules.", "Our list of phases has no other structure of this formula, so none was compared.", "The relaxed crystal is itself among the listed phases, one from the Materials Project."], "caution": "Some of these results are doubtful; see the notes after them.", "values": {"formation_energy_eV_per_atom": -2.651, "energy_above_hull_meV_per_atom": 37, "cohesive_energy_eV_per_atom": 6.59, "band_gap_eV": 0.0, "states_at_fermi_level_per_eV_per_atom": 0.011, "unenhanced_sommerfeld_coefficient_mJ_per_K2_per_mol_of_atoms": 0.03, "density_g_per_cm3": 8.65, "volume_Å3_per_atom": 12.85, "magnetic_order": "none", "formation_energy_with_spin_orbit_eV_per_atom": -2.609, "band_gap_with_spin_orbit_eV": 0.0, "states_at_fermi_level_with_spin_orbit_per_eV_per_atom": 0.011, "dimensions_of_bonding": 3, "is_polar": false, "nearest_neighbours_Å": {"Ta–O": 1.91, "Bi–O": 2.25}, "neighbours": {"Bi": "6 O at 2.25 Å [BiO₆ octahedron, angles 73 to 100°]", "Ta": "7 O (6 at 1.91 to 2.04 and 1 at 2.52 Å) [TaO₇ pentagonal bipyramid]", "O1": "2 Ta at 1.91 Å (163° apart)", "O2": "3 Ta at 2.03 Å", "O3": "3 Ta (2 at 1.98 and 1 at 2.52 Å, the nearest two 156° apart)", "O4": "1 Ta at 2.04 Å and 2 Bi at 2.25 Å"}, "shortest_distances_of_other_pairs_Å": {"Ta–Ta": 3.51, "Bi–Bi": 3.62, "Bi–Ta": 3.79}, "lowest_mixture_of_other_formulas": [{"formula": "BiTa7O19", "space_group": "P-6c2", "share_of_atoms": 0.667, "formation_energy_eV_per_atom": -2.953, "structure_is_from": "the Materials Project"}, {"formula": "BiTaO4", "space_group": "Pnna", "share_of_atoms": 0.296, "formation_energy_eV_per_atom": -2.427, "structure_is_from": "the Materials Project"}, {"formula": "O2", "space_group": "C2/m", "share_of_atoms": 0.037, "formation_energy_eV_per_atom": -0.028, "structure_is_from": "the Materials Project"}], "energy_above_that_mixture_meV_per_atom": 37}, "structure": {"cell": {"a": 6.274, "c": 20.36}, "sites": [["Bi", "4d", "1/3", "2/3", 0], ["Ta", "12k", 0.3558, 0, 0.1574], ["O", "6g", 0.4011, 0, 0.25], ["O", "8h", "1/3", "2/3", 0.1497], ["O", "12k", 0.2422, 0, 0.6554], ["O", "12k", 0.4015, 0, 0.0581]], "relaxed_in": "r²SCAN", "before_relaxation": {"source": "a calculated one from the Materials Project", "space_group": "P6_3/mcm", "cell": {"a": 6.341, "c": 20.588}, "sites": [["Bi", "4d", "1/3", "2/3", 0], ["Ta", "12k", 0.3543, 0, 0.1572], ["O", "6g", 0.3954, 0, 0.25], ["O", "8h", "1/3", "2/3", 0.15], ["O", "12k", 0.2408, 0, 0.6548], ["O", "12k", 0.4001, 0, 0.0584]]}}, "notes_on_the_results": {"notes": ["The states at the Fermi level are averaged over about 0.1 eV. The mesh of k-points doesn't resolve so few, so they and the Sommerfeld coefficient are only rough.", "In a separate calculation of its elastic constants at 0 K, a strain lowered the structure's energy, so it came out mechanically unstable. These values are for it undistorted.", "Through its 6 O, Bi shares edges with 3 Bi, and corners with 6 Ta. Through its 7 O, Ta shares edges with 4 Ta, and corners with 2 Bi and 3 Ta.", "No lower state came from starting with parallel or opposed spins.", "Any gap is under 0.05 eV, as the valence and conduction bands touch or nearly do. They are at most 0.01 eV apart.", "With spin–orbit coupling any gap is at most 0.03 eV.", "Its bands, in r²SCAN, touch or overlap only slightly, and that functional can close a real gap."]}, "run_times": {"relaxation_and_ground_state": ["The learned potential PET-MAD, first guess at the structure, which DFT may not use (54 atoms): 14 s on 4 vCPUs (AMD EPYC).", "r²SCAN single point, 12 runs: from 12 s (54 atoms, 50 k-points, light settings) to 92 s (108 atoms, 36 k-points, spin-polarised, light settings) on 16 vCPUs (AMD EPYC), summing to 6.1 min.", "r²SCAN relaxation (54 atoms, 50 k-points, 6 steps): 24 s on 16 vCPUs (AMD EPYC).", "r²SCAN single point with band energies, 3 runs (54 atoms, 50 k-points): from 16 s (bands at 4 k-points) to 79 s (bands at 109 k-points) on 16 vCPUs (AMD EPYC), summing to 2.1 min.", "r²SCAN single point with density of states (54 atoms, 50 k-points, 400-point k-mesh for the density of states): 30 s on 16 vCPUs (AMD EPYC).", "r²SCAN+SOC single point with density of states (54 atoms, 50 k-points, 400-point k-mesh for the density of states): 1.9 min on 16 vCPUs (AMD EPYC).", "r²SCAN+SOC single point with band energies (54 atoms, 50 k-points, bands at 9 k-points): 2.1 min on 16 vCPUs (AMD EPYC).", "Together these used 3.5 vCPU-hours."]}}